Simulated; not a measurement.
{"formula": "BaLa2Te4", "space_group": "Pnma", "property": "spin–orbit splittings at the band edges", "method": {"name": "r²SCAN with spin–orbit coupling", "program": "dft", "known_error": "In our tests on 11 semiconductors with no atom heavier than tellurium, r²SCAN's split-off energies were typically 5% under the measured ones (in Carrier and Wei, arXiv:cond-mat/0403409), while its gaps are usually too narrow, and its spin splittings have had only one test against measurement (Sakano et al., arXiv:1205.3005)."}, "notes": ["The bands, and so the gap, were made self-consistent with spin–orbit coupling, with no atom moved.", "The crystal has an inversion, which with time reversal keeps every level twofold, so no band's spins are split.", "The remaining notes are on the crystal's structure and ground state.", "Without spin–orbit coupling, a narrow gap in r²SCAN+rVV10 of a compound of Sb, Te, Hg or Tl can be too wide as well as too narrow.", "With spin–orbit coupling a gap in r²SCAN+rVV10 is usually too narrow, so it needn't be nearer the real one than the gap without."], "caution": "The crystal's structure or ground state is in some doubt; see the notes after the results.", "values": {"r²SCAN_gap_without_the_coupling_eV": 1.19, "r²SCAN_gap_with_the_coupling_eV": 1.03, "valence_top_at": "Γ", "conduction_bottom_at": "Γ", "valence_spin_splitting_meV": 0, "valence_spin_splitting_coefficient_α_eV_Å": 0, "conduction_spin_splitting_meV": 0, "conduction_spin_splitting_coefficient_α_eV_Å": 0}, "structure": {"cell": {"a": 13.236, "b": 4.723, "c": 16.795}, "sites": [["Ba", "4c", 0.2355, 0.25, 0.1588], ["La", "4c", 0.3922, 0.25, 0.4013], ["La", "4c", 0.4392, 0.25, 0.894], ["Te", "4c", 0.1558, 0.25, 0.5104], ["Te", "4c", 0.2275, 0.25, 0.8101], ["Te", "4c", 0.4395, 0.25, 0.5879], ["Te", "4c", 0.4949, 0.25, 0.2188]], "relaxed_in": "r²SCAN+rVV10", "starting_structure": "a guess, made by putting other elements into another crystal's structure, and relaxing or resizing it with learned potentials"}, "ground_state": {"method": "r²SCAN+rVV10", "program": "dft", "energy_above_hull_meV_per_atom": 17, "magnetic_order": "none"}, "notes_on_the_results": {"notes": ["Without the coupling, neither edge is a threefold level that lies clear of the other bands, so no split-off energy is given.", "The remaining notes are on the crystal's structure and ground state.", "The crystal lies 17 meV per atom above another structure of this formula, one built by analogy in space group I-42d.", "The ground state's band edges weren't searched for again with spin–orbit coupling, so its gap with that may be too wide."]}, "run_times": {"this_property": ["r²SCAN single point (28 atoms, 12 k-points): 2.5 min on 4 vCPUs (Intel Xeon).", "r²SCAN single point (28 atoms, 48 k-points): 33 s on 16 vCPUs (AMD EPYC).", "r²SCAN single point with band energies (28 atoms, 12 k-points, bands at 33 k-points): 52 s on 16 vCPUs (AMD EPYC).", "r²SCAN single point with band energies (28 atoms, 12 k-points, bands at 4 k-points): 1.7 min on 4 vCPUs (Intel Xeon).", "r²SCAN+SOC single point with band energies (28 atoms, 12 k-points, with a search for the band edges): 90 min on 16 vCPUs (AMD EPYC).", "Together these used 25 vCPU-hours."]}}